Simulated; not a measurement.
{"formula": "TiCuBi", "space_group": "Pmma", "property": "a calculation that gave no result", "of": {"calculation": "magnetocrystalline anisotropy", "settings": {"functional": "r2SCAN", "self-consistent": false}}, "method": {"name": "magnetocrystalline anisotropy, for the crystal as relaxed in r²SCAN+rVV10", "program": "dft"}, "notes": ["The remaining notes are on the crystal's structure and ground state.", "r²SCAN+rVV10 can give a metal moments that are too large, or that the real one lacks, and can choose the wrong order."], "caution": "The crystal's structure or ground state is in some doubt; see the notes after the results.", "structure": {"cell": {"a": 4.051, "b": 3.087, "c": 9.932}, "sites": [["Ti", "2e", 0.25, 0, 0.1502], ["Cu", "2f", 0.25, 0.5, 0.936], ["Bi", "2f", 0.25, 0.5, 0.6669]], "relaxed_in": "r²SCAN+rVV10", "starting_structure": "a calculated one from the Alexandria database"}, "ground_state": {"method": "r²SCAN+rVV10", "program": "dft", "energy_above_hull_meV_per_atom": 83, "magnetic_order": "ferromagnetic", "kind_of_order_is_decided_in_this_method": false}, "notes_on_the_results": {"notes": ["The anisotropy is not settled, since the spins' response to spin–orbit coupling could not be solved.", "The remaining notes are on the crystal's structure and ground state.", "The magnetic order is undecided, since the lowest states are too close to rank with confidence."]}, "run_times": {"this_calculation": ["r²SCAN single point with force-theorem magnetic anisotropy, stopped by an error (6 atoms, 288 k-points, spin-polarised): 35 s on 16 vCPUs (Intel Xeon)."]}}